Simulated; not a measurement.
{"formula": "Y3Ag2Ga", "space_group": "P4/mmm", "property": "relaxed structure and formation energy", "method": {"name": "r²SCAN", "program": "dft", "known_error": "On alloys and other crystals with few anions or none in our tests, it missed measured formation enthalpies by 0.05 eV per atom and volumes by 1.5% on average. Its competing phases and elements may have used any of our builds. Put on one zero, their energies agreed within 0.13 meV per atom in nine of ten, but about one magnetic run in fifty ended in another state."}, "notes": ["A learned potential took the relaxation's first steps, and DFT finished it. No distortion of lower symmetry was looked for, except any that an order of spins or orbitals brings, so the crystal may be unstable against one.", "The hull is built from a list of measured and predicted phases of these elements, in the same method. Most of those were relaxed by a learned potential and then loosely by DFT, which in a few left the potential's cell as it was.", "In our tests the cohesive energies of 22 transition metals missed by 0.4 eV per atom on average, and a compound carries its elements' errors in proportion.", "The states at the Fermi level are averaged over about 0.1 eV.", "A label such as Y1 counts that element's sites, in the structure's order.", "The formation energy is relative to hcp Y (ferromagnetic in r²SCAN, unlike the real metal; the moments lower that metal by about 40 meV per Y atom), fcc Ag and α-Ga."], "values": {"formation_energy_eV_per_atom": -0.444, "energy_above_hull_meV_per_atom": 27, "cohesive_energy_eV_per_atom": 3.93, "band_gap_eV": 0.0, "states_at_fermi_level_per_eV_per_atom": 0.55, "unenhanced_sommerfeld_coefficient_mJ_per_K2_per_mol_of_atoms": 1.31, "density_g_per_cm3": 6.51, "volume_Å3_per_atom": 23.46, "magnetic_order": "none", "dimensions_of_bonding": 3, "is_polar": false, "nearest_neighbours_Å": {"Y–Ga": 3.1, "Y–Ag": 3.13}, "neighbours": {"Y1": "8 Ag at 3.15 Å and 6 Y (4 at 3.59 and 2 at 3.69 Å)", "Y2": "4 Ga at 3.10 Å, 4 Ag at 3.13 Å and 6 Y (1 at 3.54, 4 at 3.59 and 1 at 3.69 Å)", "Ag": "8 Y (4 at 3.13 and 4 at 3.15 Å), 4 Ag at 3.59 Å and 1 Ga at 3.60 Å", "Ga": "8 Y at 3.10 Å [cube]"}, "shortest_distances_of_other_pairs_Å": {"Ga–Ga": 3.59}, "lowest_mixture_of_other_formulas": [{"formula": "YAg", "space_group": "Pm-3m", "share_of_atoms": 0.667, "formation_energy_eV_per_atom": -0.323, "structure_is_from": "the Materials Project"}, {"formula": "YGa", "space_group": "Cmcm", "share_of_atoms": 0.333, "formation_energy_eV_per_atom": -0.764, "structure_is_from": "the Materials Project"}], "energy_above_that_mixture_meV_per_atom": 27}, "structure": {"cell": {"a": 3.592, "c": 10.913}, "sites": [["Y", "1a", 0, 0, 0], ["Y", "2g", 0, 0, 0.3378], ["Ag", "2h", 0.5, 0.5, 0.17], ["Ga", "1d", 0.5, 0.5, 0.5]], "relaxed_in": "r²SCAN", "before_relaxation": {"source": "a calculated one from the Alexandria database", "space_group": "P4/mmm", "cell": {"a": 3.602, "c": 11}, "sites": [["Y", "1a", 0, 0, 0], ["Y", "2g", 0, 0, 0.3383], ["Ag", "2h", 0.5, 0.5, 0.1698], ["Ga", "1d", 0.5, 0.5, 0.5]]}}, "notes_on_the_results": {"notes": ["Another structure of this formula, one from Alexandria in space group P-3m1, lies 4 meV per atom below the crystal, which counts as a tie, and has nearly the same volume.", "No lower state came from starting with parallel or opposed spins."]}, "run_times": {"relaxation_and_ground_state": ["The learned potential PET-MAD, first guess at the structure, which DFT may not use (6 atoms): 11 s on 4 vCPUs (AMD EPYC).", "r²SCAN single point, 12 runs: from 7 s (6 atoms, 256 k-points, light settings) to 23 s (12 atoms, 128 k-points, spin-polarised, light settings) on 4 vCPUs (AMD EPYC), summing to 3.1 min.", "r²SCAN relaxation (6 atoms, 256 k-points, 5 steps): 16 s on 4 vCPUs (AMD EPYC).", "r²SCAN relaxation (6 atoms, 588 k-points, 4 steps): 7 s on 16 vCPUs (AMD EPYC).", "r²SCAN single point with band energies (6 atoms, 324 k-points, bands at 170 k-points): 13 s on 4 vCPUs (AMD EPYC).", "Together these used 17 vCPU-minutes."]}}